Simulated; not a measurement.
{"formula": "Ti3Pd4Si4", "space_group": "Immm", "property": "plasma frequency and Fermi velocity", "method": {"name": "r²SCAN", "program": "The DFT code and BoltzTraP2 26.3.1", "known_error": "In our tests on 28 metals, its plasma frequencies missed the measured ones by 13% in the median and were mostly too high, most of all in the magnets Fe and FeSn, at 1.7 and 2.6 times the measured."}, "notes": ["BoltzTraP2 interpolated the bands from 3736 irreducible k-points. The sums over the Fermi surface are at 300 K, without spin–orbit coupling, averaged over magnetic domains. The plasma frequency is Drude's, unscreened. All electrons are taken to have one mean free path λ, which isn't calculated. Correlations that make electrons heavier are left out.", "These are the figures of the magnetic order that is given, and can change much with that order."], "caution": "Some of these results are doubtful; see the notes after them.", "values": {"plasma_frequency_eV": 1.43, "rms_fermi_velocity_1e5_m_per_s": 2.33, "resistivity_times_mean_free_path_1e-16_ohm_m2": 65.5, "lowest_plasma_frequency_eV": 1.24, "highest_plasma_frequency_eV": 1.62, "resistivity_times_mean_free_path_along_best_axis_1e-16_ohm_m2": 52.7, "resistivity_times_mean_free_path_along_worst_axis_1e-16_ohm_m2": 79.8}, "structure": {"cell": {"a": 3.852, "b": 6.763, "c": 12.664}, "sites": [["Ti", "2a", 0, 0, 0], ["Ti", "4j", 0.5, 0, 0.383], ["Pd", "8l", 0, 0.2961, 0.3271], ["Si", "4h", 0, 0.1796, 0.5], ["Si", "4i", 0, 0, 0.2158]], "relaxed_in": "r²SCAN", "starting_structure": "a calculated one from the Alexandria database"}, "ground_state": {"method": "r²SCAN", "program": "dft", "energy_above_hull_meV_per_atom": 74, "magnetic_order": "antiferromagnetic", "kind_of_order_is_decided_in_this_method": false}, "notes_on_the_results": {"notes": ["The plasma frequency is 1.62 eV along a, 1.42 along b and 1.24 along c, with a root mean square of 1.43. On their own k-mesh, these sums have 0.22 states per eV and atom at the Fermi level.", "The resistivity times λ is 52.7 × 10⁻¹⁶ Ω m² along a, 69.8 along b and 79.8 along c, with a harmonic mean of 65.5.", "In this method it has few carriers, whose number rests on a slight overlap of the bands, so these figures are only rough.", "The remaining notes are on the crystal's structure and ground state.", "The magnetic order is undecided, since the lowest states are too close to rank with confidence. Only some starts reach its moments, and DFT often gives such a metal moments that the real one lacks, so this one's may not be real."]}, "run_times": {"this_property": ["r²SCAN single point with band energies, 21 runs (22 atoms, 384 k-points, spin-polarised): from 43 s (bands at 72 k-points) to 1.8 min (bands at 320 k-points) on 16 vCPUs (AMD EPYC), summing to 31 min.", "BoltzTraP2, band interpolation and Boltzmann transport, 4 runs (22 atoms): from 5 s (20 bands, 72 irreducible k-points) to 13 s (22 bands, 1,411 irreducible k-points) on 4 vCPUs (Intel Xeon), summing to 31 s.", "BoltzTraP2, band interpolation and Boltzmann transport (22 atoms, 22 bands, 3,736 irreducible k-points): 42 s on 32 vCPUs (Intel Xeon).", "Together these used 8.7 vCPU-hours."]}}